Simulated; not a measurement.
{"formula": "Rb2Y2TiSe6", "space_group": "C2/m", "property": "orbital make-up of the electronic states", "method": {"name": "r²SCAN+rVV10, with Löwdin's projections of the states", "program": "our DFT code", "known_error": "In our tests on 61 crystals, our DFT code and VASP agreed within 0.05 eV on a centre and 1 point on a share nine times in ten, but another choice of orbitals often changes a share by 10 to 60% of itself, and typically moves a centre by 0.1 eV, or by 0.3 for an early metal's d and 0.7 for a metal's p."}, "notes": ["Our DFT code projects the states on free atoms' orbitals, made orthogonal by Löwdin's method, and our own script averages over energy, so counts and shares are approximate.", "A shell's centre is the mean energy of the middle 80% of its filled states, over all its element's atoms, and its marks are the means around their 10% and 90% points. Its count includes its share of the bonds, so a formally empty shell has one too.", "Energies are from the valence-band top, and states are counted down to −17 eV. A shell may have gaps between its marks, so its centre is a mean and needn't be a level. Weight in a distant band can pull a mark far out, and the centre too.", "The shares of the highest filled and the lowest empty state are means over any states that are degenerate with them. Those within 0.3 eV can differ, since a flatter band nearby can outweigh that state.", "The rest of the states lies in shells that aren't named, such as most elements' outer s, or in no orbital, as between the atoms. Most metals' empty p shells aren't projected on, so their neighbours' counts and shares take in part of that weight.", "The d shell of Y is wide enough to take in part of the neighbours' states, so its weight in the filled states can be too high.", "These states are calculated without spin–orbit coupling, which would split Rb 4p and Se 4p."], "caution": "The crystal's structure or ground state is in some doubt; see the notes after the results.", "values": {"filled_shells": {"Rb 4p": {"electrons_per_atom": 6.0, "centre_eV": -10.84, "lower_mark_eV": -11.3, "upper_mark_eV": -10.7}, "Y 4d": {"electrons_per_atom": 1.8, "centre_eV": null, "lower_mark_eV": null, "upper_mark_eV": -1.1}, "Ti 3d": {"electrons_per_atom": 2.5, "centre_eV": -2.45, "lower_mark_eV": null, "upper_mark_eV": -1.7}, "Se 4p": {"electrons_per_atom": 4.8, "centre_eV": -1.94, "lower_mark_eV": -3.2, "upper_mark_eV": -0.7}}, "shares_within_0.3_eV_of_the_valence_band_top_percent": {"Se 4p": 93, "Y 4d": 3, "Ti 3d": 2, "the rest": 2}, "shares_within_0.3_eV_of_the_conduction_band_bottom_percent": {"Ti 3d": 79, "Se 4p": 12, "Y 4d": 5, "the rest": 4}, "shares_of_the_highest_filled_state_percent": {"Se 4p": 98, "Y 4d": 1, "the rest": 2}, "shares_of_the_lowest_empty_state_percent": {"Ti 3d": 76, "Se 4p": 9, "Y 4d": 8, "the rest": 7}}, "structure": {"cell": {"a": 6.951, "b": 11.935, "c": 8.392, "beta": 106.99}, "sites": [["Rb", "4g", 0, 0.1737, 0], ["Y", "4h", 0, 0.3328, 0.5], ["Ti", "2c", 0, 0, 0.5], ["Se", "4i", 0.24, 0, 0.3116], ["Se", "8j", 0.2222, 0.1527, 0.6904]], "relaxed_in": "r²SCAN+rVV10", "starting_structure": "a calculated one from the Alexandria database"}, "ground_state": {"method": "r²SCAN+rVV10", "program": "our DFT code", "energy_above_hull_meV_per_atom": 49, "magnetic_order": "none"}, "notes_on_the_results": {"notes": ["Part of Y 4d lies far down, among the s bands, which pull its lower mark down to −11.4 eV, and can pull its centre too, which comes out at −3.04 eV, so neither is given as a value.", "Part of Ti 3d lies far down, among the s bands, which pull its lower mark down to −5.5 eV, so that isn't given as a value.", "The highest energy at which Rb 4p holds most of the states is −10.59 eV, and the next band begins 6.70 eV above that.", "The remaining notes are on the crystal's structure and ground state.", "At its size, the gap in r²SCAN+rVV10 is typically 20 to 40% too narrow, by our tests, and can be under half the real one."]}, "run_times": {"this_property": ["Our DFT code, r²SCAN+rVV10 single point with density of states (11 atoms, 75 k-points, 700-point k-mesh for the density of states): 36 s on 16 vCPUs (Intel Xeon)."]}}